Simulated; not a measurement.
{"formula": "ZnSb", "space_group": "Pbca", "property": "the gap and the moments in HISS, a hybrid with two range separations", "method": {"name": "a middle-range hybrid, starting from the crystal as relaxed in r²SCAN", "program": "dft", "run_in": "HISS", "in_general": "HISS has exact exchange only at middle range (Lucero et al., 2012). Spin–orbit coupling and zero-point motion are left out. Allowing for those, in our tests it usually beat HSE06 in main-group semiconductors above 1.5 eV (tetrahedral ones mostly within 0.3), copper and silver halides, and wide-gap ionic crystals, though there it stays too narrow. Narrower gaps were too wide, and transition-metal oxides' by up to 3 eV. The DFT code gives the levels and the moments, and our own scripts find the band edges among them.", "caveats": ["The authors of HISS fitted its three parameters partly to the band gaps of a small set of solids, and this crystal may have been among them."]}, "notes": ["The DFT code calculated the crystal as relaxed in r²SCAN, with no atom moved, in HISS, which has exact exchange only at middle range, on PBE: at most 36%, where two electrons are 0.8 Å apart, and none where they meet or are far apart."], "structure": {"cell": {"a": 6.22, "b": 7.729, "c": 8.138}, "sites": [["Zn", "8c", 0.0366, 0.1041, 0.1269], ["Sb", "8c", 0.1416, 0.5832, 0.8914]], "relaxed_in": "r²SCAN", "starting_structure": "a measured one from the Crystallography Open Database"}, "values": {"band_gap_by_HISS_in_eV": 0.79, "excess_of_the_least_direct_gap_over_the_band_gap_by_HISS_in_eV": 0.4}, "notes_on_the_results": {"notes": ["Band gap (HISS): 0.79 eV, indirect, from a point near k = (0.43, 0, 0) to a point near k = (0.27, 0.24, 0.12). At their nearest, the two edges' k-points lie 0.27 Å⁻¹ apart. The least direct gap is 1.19 eV, at a point near k = (0.47, 0, 0). r²SCAN's own gap is 0.36 eV, and its least direct gap is 0.66 eV. Here k is in the reciprocal axes of the conventional cell."]}, "run_times": {"this_calculation": ["HISS single point with band energies (16 atoms, 54 k-points, bands at 10 k-points): 7.8 min on 16 vCPUs (AMD EPYC)."]}}